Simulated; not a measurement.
{"title": "CF₃• taking H from (*Si)₃SiH, on Si(111), with one H on each top Si atom", "sort": "abstraction by a radical", "process": "chemical etching, by neutral molecules or atoms in a vacuum, with no ions, light or solvent", "equation": "(*Si)₃SiH + CF₃(g) → (*Si)₃Si• + CHF₃(g)", "notation": "A star marks an atom that is bound to the rest of the solid, a dot a dangling bond, and (g) one molecule or atom in the gas.", "surface": "Si(111), with one H on each top Si atom.", "molecules": ["CF₃, trifluoromethyl radical"], "series": [{"series": "A radical takes an atom from the surface (the surface: Si(111), with one H on each top Si atom; the site: 1; the bond: to H; the atom's end groups: H; the atom's bonds to the solid: 3)", "what_changes": "the etchant", "here": "CF₃"}, {"series": "A radical takes an atom from the surface (the etchant: CF₃; the atom's end groups: H; the atom's bonds to the solid: 3; the kind of bond: an end group's)", "what_changes": "the surface and its site", "here": "Si(111), with one H on each top Si atom; site 1; (*Si)₃SiH; bond to H"}], "method": {"slab": "The slab was cut from the bulk crystal, with 3 bilayers and an H-capped back. The lowest bilayer and its H are held. For this record DFT relaxed all but the 27 held atoms of the slab's 72 (Si₅₄H₁₈), in a periodic cell of 11.53 by 11.53 Å at 120° (1.15 nm²) that is 27.5 Å high. The cell's sides and the held atoms' places were set beforehand, with our DFT code, another plane-wave PAW code.", "dft": "Plane-wave PAW DFT in VASP 6.6.1, with a cutoff of 500 eV, a 2×2 mesh of k-points shifted from Γ by 0.5 and 0.5 of a step, Gaussian smearing of 0.01 eV and a dipole correction. Each gas is one molecule in a box, at the same cutoff. The PAW datasets are VASP's C_GW_new, F_GW_new, H_GW and Si, whose projectors are applied in real space on slabs. Structures were converged on r²SCAN+rVV10's own forces, to 0.03 eV/Å unless a doubt says otherwise, by our optimiser, in which a learned potential only chooses the next point. Each energy is then a single point from a fresh start, with its total moment held at a whole number. Where a closed shell on a slab had orbitals that polarise easily, or a narrow gap, a start with opposed moments was tried too, and a triplet if that won, if the gap was narrow or, in r²SCAN+rVV10, if one atom had filled and empty levels close together. A molecule with a small gap was tried at other total moments. Other methods began from r²SCAN+rVV10's moments, and on a slab kept an open shell's total. The lowest state is given, and that search can miss a lower one. The values in HSE06-D3(BJ), rev-vdW-DF2 and RPBE are such single points on r²SCAN+rVV10's structures, and not those methods' own minima or saddles. RPBE has no dispersion term, so can put a state that dispersion binds, as it does a large adsorbed molecule, far too high. Short launches in RPBE start each run, seed its spins, and print the charges of r²SCAN+rVV10's orbitals, which they then hold still. Their energies and forces, of which VASP can warn, aren't used. HSE06's exact exchange is on VASP's coarser grid (PRECFOCK = Fast), which by an estimate puts about 1% of such cases off by 0.02 to 0.05 eV, or over 10% of a small value.", "search": "Paths were searched with the potential PET-MAD (PET-MAD-S 1.6, learned from r²SCAN without spin), with D3(BJ) added. From 1 choice of reacting atoms it relaxed 80 poses with the bonds half made, tried to climb from 6 of them to saddles, and drove the bonds from 10 other starts, and found 10 paths, repeats included. 2 of the lowest paths were then tried in DFT. The record gives one that runs downhill from the gas if there is one, and otherwise the lowest, preferring those without side reactions. A lower path, or another reaction altogether, may exist. Any barrier between the gas and the path's start wasn't searched for in DFT. Beside those counts, a second search from 27 new starts, with another learned potential, offered DFT one further path. The lowest product was also sought by a second search, from new starts.", "clusters": "A value “on a cluster” is the slab's in HSE06-D3(BJ), plus the named method's less HSE06-D3(BJ)'s on CH10F3Si4, which is cut from each structure around the reacting atoms, with H on its 9 cut bonds. A gas is its own cluster. Those runs are PySCF's, all-electron and scalar-relativistic (X2C), with density fitting and no counterpoise correction. The functionals are in x2c-TZVPPall with added diffuse functions, and the VV10 and rVV10 terms are evaluated on densities that were converged without them. CCSD(T) is on restricted Hartree–Fock orbitals in x2c-TZVPPall, with a frozen core, and without the empty natural orbitals that MP2 and HSE06 hardly fill. MP2 adds those orbitals and the step to x2c-QZVPPall with diffuse functions, without extrapolating. Whatever the cluster leaves out, such as most of a molecule's binding by dispersion, stays the hybrid's. As a test of the cut, the change from r²SCAN+rVV10 to HSE06-D3(BJ) in the reaction energy differs by 0.06 eV between cluster and slab, or 5% of that value. In six steps of deposition, ωB97M-V's values on a cluster lay a mean 0.07 eV (6%) from its values on the whole slab in our DFT code, mostly binding more, and 0.19 eV (25%) for one adsorption.", "zero_point_terms": "They are harmonic, from the vibrations of 9 atoms at and around the reacting bonds, with all the others held. DFT's are from central differences of 0.03 Å, which soften the turning of an X–H, so that a free H₂'s or HF's reads up to about 200i cm⁻¹. "}, "known_errors": ["For five abstractions of H from silanes and germane by H or Br atoms in the gas, whose measured activation energies are 0.03 to 0.22 eV, r²SCAN+rVV10 and HSE06-D3(BJ) gave no barrier, and CCSD(T) on r²SCAN+rVV10's paths was 67% too low, so all missed our mark. These checks, and any counts of repeated searches, are from calculations in our DFT code, another code. The quickest 26 of 28 steps that were searched afresh in both codes had the same sort of outcome, though in one a search found only a part of the path. Their r²SCAN+rVV10 barriers and other energies differed by a mean 0.018 eV (under 2%), and by at most 0.05 eV but for two reaction energies (0.13 and 0.28 eV), whose searches probably found different products. The other 2 weren't compared.", "In a random 44 steps with a whole barrier, a harder search from another seed moved that by a mean 0.04 eV (3%), and lowered no highest saddle by over 0.05 eV, but in two it found only a barrier 0.3 or 0.5 eV (5 or 48%) higher. Of eight with a partial or stray path, it lowered one by 1.05 eV (75% of those barriers' mean). Of 11 with no barrier, it gave a saddle in one. ", "Energies are electronic ones, extrapolated to no smearing, with no zero-point, thermal or entropy terms and no spin–orbit coupling. They hold for this slab and coverage, and the slab's size wasn't varied for this case."], "doubts": ["Semilocal DFT spreads an unpaired electron too widely, which usually lowers a radical's barriers, and can remove them."], "reacting_bonds": {"mechanism_searched": "The radical takes H from Si, and leaves with it.", "site_and_mechanism": "directly", "bonds_to_form": ["C73–H64"], "bonds_to_break": ["Si46–H64"]}, "outcome": "No barrier was found along this path. DFT followed it downhill to the reacted state. It starts 0.13 eV below the reactants apart, with the gas's nearest atom 2.5 Å from one of the surface's. That took a rough scan of the bonds' lengths out of a shallow minimum, which rose by no more than 0.04 eV. The gas can also stay whole, as the adsorbed complex, and the barrier from that is unknown. The step's largest rise is from the path's end to the products apart.", "values": [{"quantity": "barrier from the path's start to its end", "definition": "No saddle was found, in r²SCAN+rVV10. The other methods didn't test that.", "eV": {"r²SCAN+rVV10": 0.0}}, {"quantity": "largest rise", "definition": "Each method's own largest rise from one state to a later one, between the reactants and the products, among the states that it calculated. In r²SCAN+rVV10 it's from the path's end to the products apart.", "eV": {"r²SCAN+rVV10": 0.16, "CCSD(T) on a cluster": 0.13, "HSE06-D3(BJ)": 0.15, "rev-vdW-DF2": 0.15, "RPBE": 0.0, "ωB97M-V on a cluster": 0.13}, "agreement": "The slab's 3 methods with dispersion span 0.01 eV, or 6% of r²SCAN+rVV10's value.", "zero_point_term_to_add_eV": {"r²SCAN+rVV10": -0.01}}, {"quantity": "adsorption energy", "definition": "The energy of the adsorbed complex less that of the reactants apart. It's negative where the gas binds, before it reacts. Only places near the reacting sites were searched.", "eV": {"r²SCAN+rVV10": -0.18, "CCSD(T) on a cluster": -0.14, "HSE06-D3(BJ)": -0.15, "rev-vdW-DF2": -0.16, "RPBE": 0.12, "ωB97M-V on a cluster": -0.15}, "agreement": "The slab's 3 methods with dispersion agree on the sign, and span 0.03 eV, or 17% of r²SCAN+rVV10's value. RPBE, without dispersion, has the opposite sign to r²SCAN+rVV10.", "zero_point_term_to_add_eV": {"r²SCAN+rVV10": 0.01}}, {"quantity": "reaction energy", "definition": "The energy of the products apart less that of the reactants apart. It's negative where the step releases energy. The surface after was relaxed from this path's end, and may not be in its lowest form.", "eV": {"r²SCAN+rVV10": -1.13, "CCSD(T) on a cluster": -1.29, "HSE06-D3(BJ)": -1.25, "rev-vdW-DF2": -1.2, "RPBE": -1.18, "ωB97M-V on a cluster": -1.27}, "agreement": "The slab's 3 methods with dispersion agree on the sign, and span 0.12 eV, or 11% of r²SCAN+rVV10's value. RPBE, without dispersion, has the same sign as r²SCAN+rVV10.", "zero_point_term_to_add_eV": {"r²SCAN+rVV10": 0.14}}, {"quantity": "reaction energy before anything leaves", "definition": "The energy of the path's end less that of the reactants apart.", "eV": {"r²SCAN+rVV10": -1.3, "CCSD(T) on a cluster": -1.43, "HSE06-D3(BJ)": -1.41, "rev-vdW-DF2": -1.35, "RPBE": -1.09, "ωB97M-V on a cluster": -1.4}, "agreement": "The slab's 3 methods with dispersion agree on the sign, and span 0.11 eV, or 8% of r²SCAN+rVV10's value. RPBE, without dispersion, has the same sign as r²SCAN+rVV10.", "zero_point_term_to_add_eV": {"r²SCAN+rVV10": 0.15}}, {"quantity": "desorption energy of what leaves", "definition": "The energy of the products apart less that of the path's end. It includes the surface's relaxation afterwards, and no barrier to it was searched for.", "eV": {"r²SCAN+rVV10": 0.16, "CCSD(T) on a cluster": 0.13, "HSE06-D3(BJ)": 0.15, "rev-vdW-DF2": 0.15, "RPBE": -0.09, "ωB97M-V on a cluster": 0.13}, "agreement": "The slab's 3 methods with dispersion agree on the sign, and span 0.01 eV, or 6% of r²SCAN+rVV10's value. RPBE, without dispersion, has the opposite sign to r²SCAN+rVV10.", "zero_point_term_to_add_eV": {"r²SCAN+rVV10": -0.01}}], "notes": ["A separate search over sites and conformers found no product of this equation alone that lies more than 0.05 eV below this path's."], "states": {"about": "All of these are r²SCAN+rVV10's, unless a key names another method. An atom's number is its place in the cell, and a bonded neighbour is any atom within about 1.3 times the sum of the covalent radii, which at a saddle can be a mere contact. Energies count from the surface before the step, with any arriving gas far away. Stiff vibrations are the harmonic ones above 1300 cm⁻¹, of the atoms around the reacting bonds alone. An atom's moment is that within its Voronoi cell. A slab's gap and edges are those of the whole thin slab at its k-points, surface states and underside included, so they aren't the material's own. Those points omit Γ, so they can overstate even the slab's gap, and serve only to compare states. Where a molecule has no bound empty level, its LUMO is a state of its box. The dipole is the whole cell's, and is positive where its positive end is on top. Bader's charges are left out where their basins were doubtful, and on a slab with covalent bonds between like atoms, where their signs can mislead. Hirshfeld's are on another scale, and are usually several times smaller. ", "in_order": [{"state": "the surface before the step", "is": "a minimum", "lengths_Å": {"Si46–H64": 1.5}, "stiff_vibrations_per_cm": [2144], "bonded_neighbours_Å": {"Si46": "H64 1.50, Si37 2.35, Si45 2.35, Si43 2.35", "H64": "Si46 1.50"}, "hirshfeld_charges_e": {"Si46": 0.06, "H64": -0.07}, "gap_eV": {"r²SCAN+rVV10": 1.43, "HSE06-D3(BJ)": 1.85}, "band_edges_from_the_vacuum_eV": {"r²SCAN+rVV10": {"highest_filled": -5.05, "lowest_empty": -3.62}, "HSE06-D3(BJ)": {"highest_filled": -5.27, "lowest_empty": -3.42}}, "dipole_e_Å": 0.0}, {"state": "the arriving gas", "is": "a molecule of CF₃", "bonded_neighbours_Å": {"C73": "F74 1.32, F75 1.32, F76 1.32"}, "hirshfeld_charges_e": {"C73": 0.25}, "moments_muB": {"molecule": 1.0, "C73": 0.73}, "homo_lumo_gap_eV": {"r²SCAN+rVV10": 3.85, "HSE06-D3(BJ)": 4.78}}, {"state": "the adsorbed complex", "is": "a minimum off the path, the lowest that was found with the gas whole, which may lie at another site", "energy_eV": -0.18, "lengths_Å": {"C73–H70": 2.81, "C73–H64": 2.81}, "stiff_vibrations_per_cm": [2156], "bonded_neighbours_Å": {"H64": "Si46 1.49", "H70": "Si52 1.49", "C73": "F76 1.32, F75 1.32, F74 1.32"}, "hirshfeld_charges_e": {"H64": -0.08, "H70": -0.08, "C73": 0.27}, "moments_muB": {"cell": 1.0, "C73": 0.7}, "gap_eV": {"r²SCAN+rVV10": 1.42, "HSE06-D3(BJ)": 1.85}, "dipole_e_Å": -0.05}, {"state": "the path's start", "is": "a minimum", "energy_eV": -0.13, "lengths_Å": {"C73–H64": 2.49, "Si46–H64": 1.5}}, {"state": "the path's end", "is": "a minimum", "energy_eV": -1.3, "lengths_Å": {"C73–H64": 1.09, "Si46–H64": 3.18}, "stiff_vibrations_per_cm": [1355, 1366, 3081], "bonded_neighbours_Å": {"Si46": "Si37 2.33, Si43 2.33, Si45 2.33", "H64": "C73 1.09", "C73": "H64 1.09, F74 1.34, F75 1.34, F76 1.34"}, "hirshfeld_charges_e": {"Si46": 0.02, "H64": 0.04, "C73": 0.24}, "moments_muB": {"cell": 1.0, "Si46": 0.62}, "gap_eV": {"r²SCAN+rVV10": 1.09, "HSE06-D3(BJ)": 1.49}, "dipole_e_Å": -0.23}, {"state": "the surface after the step", "is": "a minimum", "bonded_neighbours_Å": {"Si46": "Si37 2.33, Si45 2.33, Si43 2.33"}, "hirshfeld_charges_e": {"Si46": 0.02}, "moments_muB": {"cell": 1.0, "Si46": 0.67}, "gap_eV": {"r²SCAN+rVV10": 1.11, "HSE06-D3(BJ)": 1.5}, "band_edges_from_the_vacuum_eV": {"r²SCAN+rVV10": {"highest_filled": -5.06, "lowest_empty": -3.95}, "HSE06-D3(BJ)": {"highest_filled": -5.3, "lowest_empty": -3.79}}, "dipole_e_Å": -0.01}, {"state": "the leaving gas", "is": "a molecule of CHF₃", "lengths_Å": {"C73–H64": 1.09}, "stiff_vibrations_per_cm": [1367, 1367, 3102], "bonded_neighbours_Å": {"H64": "C73 1.09", "C73": "H64 1.09, F75 1.34, F76 1.34, F74 1.34"}, "hirshfeld_charges_e": {"H64": 0.06, "C73": 0.25}, "homo_lumo_gap_eV": {"r²SCAN+rVV10": 9.8, "HSE06-D3(BJ)": 10.61}}]}, "structures": {"about": "Positions in Å of the reacting groups and the atoms that hold them, with the vacuum along +z. The minima and saddles are r²SCAN+rVV10's. The slab is periodic in its plane, so two bonded atoms may be printed a cell apart.", "the path's start": "Si37 5.77 5.55 13.75; Si43 1.92 5.55 13.76; Si45 3.84 2.22 13.78; Si46 3.85 4.45 14.51; H64 3.87 4.48 16.01; C73 3.15 3.37 18.12; F74 3.25 3.62 19.42; F75 1.88 3.32 17.75; F76 3.78 2.26 17.79", "the path's end": "Si37 5.78 5.55 13.77; Si43 1.92 5.55 13.76; Si45 3.85 2.21 13.78; Si46 3.85 4.44 14.43; H64 2.31 3.58 17.09; C73 2.83 3.17 17.96; F74 3.20 4.15 18.80; F75 2.04 2.32 18.62; F76 3.94 2.51 17.58"}, "run_times": ["search for the step's paths with the learned potential PET-MAD and D3(BJ) (76 atoms): 406 s on 16 vCPUs (AMD EPYC).", "starts for a second search with the learned potential PET-MAD and D3(BJ) (76 atoms): 159 s on 8 vCPUs (AMD EPYC).", "searches for saddles and their ends with a learned potential, and not DFT (76 atoms): 24 s on one shared H100.", "single points on a second search's paths with the learned potential PET-MAD and D3(BJ) (76 atoms): 46 s on 4 vCPUs (AMD EPYC).", "search for the lowest product with the learned potential PET-MAD and D3(BJ) (76 atoms): 87 s on 16 vCPUs (AMD EPYC).", "first guesses at the step's saddles with the learned potential PET-MAD and D3(BJ) (76 atoms): 211 s on 16 vCPUs (AMD EPYC).", "relaxations with a learned potential, and not DFT (71 atoms): 3 s on one shared H100.", "checks of the proposed structures with the learned potential PET-MAD and D3(BJ) (76 atoms): 37 s on 8 vCPUs (AMD EPYC).", "single points of a molecule or a capped cluster in HSE06-D3(BJ), ωB97M-V, r²SCAN+rVV10, in a triple-zeta basis, in PySCF, 6 runs (4 to 18 atoms): 27 to 438 s each on 8 vCPUs (AMD EPYC, Intel Xeon).", "CCSD(T) of a molecule or a capped cluster in a triple-zeta basis, with MP2 in a quadruple-zeta one, in PySCF, 3 runs (4 to 14 atoms): 24 to 70 s each on 8 vCPUs (AMD EPYC, Intel Xeon).", "CCSD(T) of a molecule or a capped cluster in a triple-zeta basis, with MP2 in a quadruple-zeta one, in PySCF, 3 runs (13 to 18 atoms): 154 to 2,993 s each on 16 vCPUs (Intel Xeon)."]}